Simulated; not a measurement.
{"formula": "YAl3", "space_group": "P6_3/mmc", "property": "relaxed structure and ground state", "method": {"name": "optB86b-vdW", "program": "VASP 6.6.1", "in_general": "The crystal is relaxed with density functional theory in VASP, a plane-wave PAW code, using optB86b-vdW, a nonlocal van der Waals functional, with spin. DFT starts from a learned potential's guess (PET-MAD or PET-OMat) where that lies near the starting structure, and from the starting structure too where the guess goes far. A few collinear magnetic orders are tried wherever a moment survives, and the relaxation keeps the starting symmetry unless such an order lowers it. All this is at 0 K, for perfectly ordered crystals, without zero-point energy, spin–orbit coupling or a Hubbard U. VASP gives the energies, forces and stresses, and our own optimiser moves the atoms and the cell, with the stress corrected for the finite cutoff."}, "values": {"volume_Å3_per_atom": 19.53, "density_g_per_cm3": 3.61, "formation_energy_eV_per_atom": -0.465, "band_gap_eV": 0.0, "magnetic_order": "none"}, "structure": {"cell": {"a": 6.289, "c": 4.562}, "sites": [["Y", "2c", "1/3", "2/3", 0.25], ["Al", "6h", 0.853, 0.706, 0.25]], "relaxed_in": "optB86b-vdW", "starting_structure": "a calculated one from the Materials Project", "before_relaxation": {"space_group": "P6_3/mmc", "cell": {"a": 6.266, "c": 4.595}, "sites": [["Y", "2c", "1/3", "2/3", 0.25], ["Al", "6h", 0.8548, 0.7096, 0.25]]}}, "notes_on_the_results": {"notes": ["Relaxed YAl₃: space group P6_3/mmc, 8 atoms in the primitive cell, 19.53 Å³ per atom, 3.61 g/cm³", "Neighbours: Y has 12 Al (6 at 3.05 and 6 at 3.15 Å) [anticuboctahedron]. Al has 6 Al (2 at 2.77 and 4 at 2.79 Å) and 4 Y (2 at 3.05 and 2 at 3.15 Å).", "Formation energy: −0.465 eV per atom, from hcp Y (space group P6_3/mmc) and fcc Al (space group Fm-3m).", "Magnetism: no moments survive from a start with parallel spins.", "Band gap (optB86b-vdW): none, so it is a metal. The density of states at the Fermi level, averaged over about 0.1 eV, is 0.34 per eV per atom."]}, "run_times": {"this_calculation": ["VASP, optB86b-vdW single point, 2 runs (8 atoms): 50 s (441 k-points) and 58 s (36 k-points, spin-polarised, light settings) on 16 vCPUs (AMD EPYC).", "The learned potential PET-OMat, finite-difference Hessian to precondition DFT's relaxation, 2 runs (8 atoms): 11 s each on 4 vCPUs (AMD EPYC).", "VASP, optB86b-vdW relaxation, 2 runs (8 atoms, 4 steps): 2.2 min (441 k-points) and 2.3 min (175 k-points) on 16 vCPUs.", "VASP, optB86b-vdW single point with band energies (8 atoms, 441 k-points, bands at 96 k-points): 85 s on 16 vCPUs (AMD EPYC).", "Together these used 2.1 vCPU-hours."]}}